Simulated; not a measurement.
{"material": "Hf0.5Zr0.5O2 with Ge on 3.12% of the cation sites and uncompensated vacancies on 1.56% of the O sites, stress-free", "series": ["Hf0.5Zr0.5O2 with 1 Ge on cation sites and n uncompensated anion vacancies, in a cell of 32 formula units, stress-free: the number n changes", "Fluorite oxides with 1 Ge on cation sites and 1 uncompensated anion vacancy, in a cell of 32 formula units, stress-free: the host changes", "Hf0.5Zr0.5O2 with n Ge on cation sites and 1 uncompensated anion vacancy, in a cell of 32 formula units, stress-free: the number n changes"], "method": "Plane-wave PAW DFT in our DFT code, with static nuclei, in a neutral periodic cell of 32 formula units, Zr16Hf15GeO63. Structures were searched with the learned potential PET-MAD, which also proposed the steps, and relaxed on r²SCAN+rVV10's forces at the k-point (¼, ¼, ¼). Values in r²SCAN, PBEsol and LDA are each relaxed again in that functional, on its own lattice, and HSE06's are single points on the r²SCAN+rVV10 structures. Energies, gaps and charges are taken on four k-points that include Γ, after a search for lower electronic states, which also tries spin in the main method, and in the others if the gap is narrow. A gap is between the last filled and the first empty level there, a defect's included. The smooth cutoff is centred at 570 eV, or 510 eV in HSE06. The cell's edges are free and its angles held, but for the monoclinic phase's own. The polar phase's long axis is a, its polar and spacer layers alternate along b, and its polar axis is c. Space groups are those of the pure oxides. Each phase was tested for a plateau by relaxing its atoms further, towards 0.001 eV/Å, and then its cell if they moved, and any fall of over 0.5 meV per formula unit was kept. The cations are in one fixed quasi-random arrangement. Coordinations are Hoppe's effective ones, with their weighted bond lengths. Uncompensated vacancies were put in one at a time, and r²SCAN+rVV10 tried each on every distinct site of each stress-free phase. The search for the tetragonal phase leans against forms in which Hf and Zr lose their eighth bond, and of two searches for a sevenfold phase, one that keeps it whole is preferred to one that half collapses. Two cells' levels are lined up by the mean electrostatic potential at their O atoms. There is no vibrational, surface or interface energy.", "known_errors": ["The checks against measurements give mean differences, for r²SCAN+rVV10 unless another method is named. Our marks were set beforehand. A value's is in brackets, and changes between compositions or stresses have to be within 50% of their size, with 80% going the right way.", "The polar phase's lattice constants, against measured ones of HfO2 with Ce, Y or Zr and of ZrO2: 0.6% off on 16 values (mark 1%). This met our marks.", "The HSE06 gap, against a film of Hf0.5Zr0.5O2: 6% too high on 1 value (mark 10%). This met our marks.", "The tetragonal phase's energy over the monoclinic's at 0 K, against the heats of that change in hot HfO2 and ZrO2: 28% too high on 2 values (mark 30%); the change is 98% off. This missed our marks.", "Whether the dopants with which one lab found a high remanent polarisation (Y, La, Sr, Ba, Nd, Sm and Er) favour polar over monoclinic HfO2, at 6.25%, more than those with a low one (Al, Ga, In, Mg, Co and Ni): 42 of 42 pairs go the right way. This met our marks. The order within either group wasn't tested.", "Which way HfO2's phases move with more Y, Sr, Ba, Mg or Ce, against experiment: 5 of 6 go the right way. This met our marks. The wrong one is Mg's.", "Other dopants weren't checked, nor the effects of vacancies or strain.", "VASP's r²SCAN+rVV10 differs by 6% on 23 energies (of 36 meV per formula unit on average).", "In undoped crystals, on 33 energies (of 47 meV per formula unit on average), the differences from the RPA are 6% for r²SCAN+rVV10, 33% for r²SCAN, 13% for PBEsol, 35% for LDA and 50% for HSE06.", "A doped cell's stress-free phases are searched twice, the second time harder. So a lower form may remain.", "Another quasi-random arrangement of the dopants changed 84 energies between phases by 24% on average, and 28 meV per formula unit at most."], "doubts": ["Some of these results are doubtful; see the notes after them."], "energy_over_the_polar_phase_meV_per_formula_unit": {"monoclinic (P2₁/c)": {"r²SCAN+rVV10": -26.3, "r²SCAN": -42.8, "PBEsol": -43.7, "LDA": -31.6, "HSE06": -53.0, "methods_agree_on_the_sign": "yes"}, "antipolar orthorhombic (Pbca)": {"r²SCAN+rVV10": -7.8, "r²SCAN": -4.7, "PBEsol": -6.6, "LDA": -8.2, "HSE06": -2.8, "methods_agree_on_the_sign": "yes"}, "tetragonal (P4₂/nmc)": {"r²SCAN+rVV10": 26.4, "r²SCAN": 28.3, "PBEsol": 26.3, "LDA": 18.7, "HSE06": 26.6, "methods_agree_on_the_sign": "yes"}, "non-polar orthorhombic (Pbcn)": {"r²SCAN+rVV10": 97.3, "r²SCAN": 58.5, "PBEsol": 93.3, "HSE06": 33.9, "methods_agree_on_the_sign": "yes among these, but there is no value in LDA"}}, "lowest_of_these": {"r²SCAN+rVV10": "monoclinic", "r²SCAN": "monoclinic", "PBEsol": "monoclinic", "LDA": "monoclinic", "HSE06": "monoclinic"}, "changes": {"from": "Hf0.5Zr0.5O2 with Ge on 3.12% of the cation sites, stress-free", "the monoclinic (P2₁/c) phase's energy over the polar phase's, in meV per formula unit": {"r²SCAN+rVV10": 9.1, "r²SCAN": 9.0, "PBEsol": 9.4, "LDA": 9.9, "HSE06": 10.0, "methods_agree_on_the_sign": "yes"}, "the antipolar orthorhombic (Pbca) phase's energy over the polar phase's, in meV per formula unit": {"r²SCAN+rVV10": -4.7, "r²SCAN": -7.4, "PBEsol": -4.7, "LDA": -2.7, "HSE06": -9.0, "methods_agree_on_the_sign": "yes"}, "the tetragonal (P4₂/nmc) phase's energy over the polar phase's, in meV per formula unit": {"r²SCAN+rVV10": 4.6, "r²SCAN": 3.4, "PBEsol": 4.3, "LDA": 9.8, "HSE06": 4.1, "methods_agree_on_the_sign": "yes"}, "the non-polar orthorhombic (Pbcn) phase's energy over the polar phase's, in meV per formula unit": {"r²SCAN+rVV10": 27.2, "r²SCAN": 25.8, "PBEsol": 24.0, "HSE06": 25.7, "methods_agree_on_the_sign": "yes among these, but there is no value in LDA", "note": "The other case's record lists a doubt on this."}, "the polar phase's gap, in eV": {"r²SCAN+rVV10": -1.33, "r²SCAN": -1.3, "PBEsol": -1.07, "LDA": -1.17, "HSE06": -1.72, "methods_agree_on_the_sign": "yes"}, "the polar phase's last filled and first empty levels, in eV": {"HSE06": [1.46, -0.26]}}, "phases": {"polar orthorhombic (Pca2₁)": {"search": "The last vacancy had 64 distinct sites, and r²SCAN+rVV10 refined 6.", "r²SCAN+rVV10": {"a_b_c_A": [5.259, 5.032, 5.076], "volume_per_cation_site_A3": 33.58, "by_element": {"Ge": {"coordination": 3.5, "bond_A": 2.024, "bader_charge_e": 1.37}, "Hf": {"coordination": 6.7, "bond_A": 2.128, "bader_charge_e": 2.73}, "Zr": {"coordination": 6.7, "bond_A": 2.143, "bader_charge_e": 2.69}, "O": {"coordination": 3.4, "bond_A": 2.133, "bader_charge_e": -1.35}}, "mean_anion_shifts_from_fluorite_A": {"tetragonal_along_a": 0.35, "polar_along_c": 0.266, "antipolar_along_c": 0.286}, "rms_shift_from_the_pure_phase_A": 0.1}, "r²SCAN": {"a_b_c_A": [5.275, 5.045, 5.091]}, "PBEsol": {"a_b_c_A": [5.25, 5.028, 5.068]}, "LDA": {"a_b_c_A": [5.204, 4.99, 5.025]}, "gap_eV": {"r²SCAN+rVV10": 3.07, "r²SCAN": 3.12, "PBEsol": 2.67, "LDA": 2.59, "HSE06": 3.82}, "lowest_sites_found": [{"what": "anion vacancy", "bonded_sites": ["Ge", "Hf", "Zr"], "nearest_dopant_A": 2.0}]}, "monoclinic (P2₁/c)": {"search": "The last vacancy had 64 distinct sites, and r²SCAN+rVV10 refined 6.", "r²SCAN+rVV10": {"a_b_c_A": [5.281, 5.104, 5.215], "angles_deg": [90.0, 90.0, 99.0], "volume_per_cation_site_A3": 34.71, "by_element": {"Ge": {"coordination": 3.0, "bond_A": 1.964, "bader_charge_e": 1.37}, "Hf": {"coordination": 6.7, "bond_A": 2.124, "bader_charge_e": 2.72}, "Zr": {"coordination": 6.6, "bond_A": 2.137, "bader_charge_e": 2.68}, "O": {"coordination": 3.4, "bond_A": 2.129, "bader_charge_e": -1.35}}}, "r²SCAN": {"a_b_c_A": [5.318, 5.13, 5.212], "angles_deg": [90.0, 90.0, 99.2]}, "PBEsol": {"a_b_c_A": [5.288, 5.109, 5.202], "angles_deg": [90.0, 90.0, 99.4]}, "LDA": {"a_b_c_A": [5.233, 5.064, 5.168], "angles_deg": [90.0, 90.0, 99.4]}, "gap_eV": {"r²SCAN+rVV10": 2.9, "r²SCAN": 2.93, "PBEsol": 2.47, "LDA": 2.4, "HSE06": 3.63}, "last_filled_and_first_empty_levels'_shifts_from_the_polar_phase_eV": {"HSE06": [0.06, -0.13]}, "lowest_sites_found": [{"what": "anion vacancy", "bonded_sites": ["Ge", "Hf", "Zr"], "nearest_dopant_A": 2.1}]}, "antipolar orthorhombic (Pbca)": {"search": "The last vacancy had 64 distinct sites, and r²SCAN+rVV10 refined 6.", "r²SCAN+rVV10": {"a_b_c_A": [5.249, 5.007, 5.08], "volume_per_cation_site_A3": 33.38, "by_element": {"Ge": {"coordination": 3.4, "bond_A": 2.022, "bader_charge_e": 1.36}, "Hf": {"coordination": 6.7, "bond_A": 2.128, "bader_charge_e": 2.73}, "Zr": {"coordination": 6.8, "bond_A": 2.148, "bader_charge_e": 2.69}, "O": {"coordination": 3.4, "bond_A": 2.134, "bader_charge_e": -1.35}}}, "r²SCAN": {"a_b_c_A": [5.259, 5.022, 5.095]}, "PBEsol": {"a_b_c_A": [5.241, 5.003, 5.074]}, "LDA": {"a_b_c_A": [5.2, 4.963, 5.031]}, "gap_eV": {"r²SCAN+rVV10": 3.1, "r²SCAN": 3.13, "PBEsol": 2.72, "LDA": 2.65, "HSE06": 3.86}, "last_filled_and_first_empty_levels'_shifts_from_the_polar_phase_eV": {"HSE06": [-0.02, 0.02]}, "lowest_sites_found": [{"what": "anion vacancy", "bonded_sites": ["Ge", "Hf", "Hf"], "nearest_dopant_A": 2.0}]}, "tetragonal (P4₂/nmc)": {"search": "The last vacancy had 64 distinct sites, and r²SCAN+rVV10 refined 6.", "r²SCAN+rVV10": {"a_b_c_A": [5.191, 5.076, 5.072], "volume_per_cation_site_A3": 33.41, "by_element": {"Ge": {"coordination": 3.0, "bond_A": 1.927, "bader_charge_e": 1.35}, "Hf": {"coordination": 6.5, "bond_A": 2.126, "bader_charge_e": 2.73}, "Zr": {"coordination": 6.6, "bond_A": 2.149, "bader_charge_e": 2.69}, "O": {"coordination": 3.3, "bond_A": 2.135, "bader_charge_e": -1.36}}, "rms_shift_from_the_pure_phase_A": 0.26, "share_of_Hf_and_Zr_with_eight_bonds_of_those_that_vacancies_allow": 0.52}, "r²SCAN": {"a_b_c_A": [5.212, 5.088, 5.083]}, "PBEsol": {"a_b_c_A": [5.175, 5.073, 5.066]}, "LDA": {"a_b_c_A": [5.12, 5.031, 5.026]}, "gap_eV": {"r²SCAN+rVV10": 3.15, "r²SCAN": 3.19, "PBEsol": 2.8, "LDA": 2.73, "HSE06": 3.95}, "last_filled_and_first_empty_levels'_shifts_from_the_polar_phase_eV": {"HSE06": [0.22, 0.35]}, "lowest_sites_found": [{"what": "anion vacancy", "bonded_sites": ["Ge", "Hf", "Hf", "Zr"], "nearest_dopant_A": 2.1}]}, "non-polar orthorhombic (Pbcn)": {"search": "The last vacancy had 64 distinct sites, and r²SCAN+rVV10 refined 6.", "r²SCAN+rVV10": {"a_b_c_A": [5.665, 4.961, 5.202], "volume_per_cation_site_A3": 36.55, "by_element": {"Ge": {"coordination": 4.1, "bond_A": 2.068, "bader_charge_e": 1.39}, "Hf": {"coordination": 5.8, "bond_A": 2.077, "bader_charge_e": 2.73}, "Zr": {"coordination": 5.7, "bond_A": 2.092, "bader_charge_e": 2.7}, "O": {"coordination": 2.9, "bond_A": 2.085, "bader_charge_e": -1.36}}}, "r²SCAN": {"a_b_c_A": [5.717, 4.952, 5.231]}, "PBEsol": {"a_b_c_A": [5.673, 4.953, 5.199]}, "gap_eV": {"r²SCAN+rVV10": 3.0, "r²SCAN": 3.04, "PBEsol": 2.68, "HSE06": 3.69}, "last_filled_and_first_empty_levels'_shifts_from_the_polar_phase_eV": {"HSE06": [0.13, 0.0]}, "lowest_sites_found": [{"what": "anion vacancy", "bonded_sites": ["Ge", "Hf", "Zr"], "nearest_dopant_A": 2.0}]}}, "r²SCAN+rVV10_structure_of_the_polar_phase": {"cell_A": [[10.518, 0.0, 0.0], [0.0, 10.064, 0.0], [0.0, 0.0, 10.151]], "fractional_positions": {"Ge": "0.0106 0.9900 0.0327", "Hf": "0.0186 0.0115 0.4950; 0.9843 0.2402 0.7496; 0.0174 0.5042 0.4996; 0.9826 0.7359 0.2557; 0.2671 0.2413 0.4979; 0.2689 0.7439 0.5001; 0.4828 0.2418 0.2487; 0.4847 0.2420 0.7482; 0.5124 0.5079 0.9986; 0.5170 0.5082 0.5015; 0.4826 0.7403 0.2513; 0.7374 0.0142 0.7477; 0.7655 0.2425 0.9965; 0.7685 0.2413 0.4978; 0.7517 0.7405 0.0105", "Zr": "0.9847 0.2406 0.2443; 0.0159 0.5151 0.9987; 0.9906 0.7403 0.7351; 0.2363 0.0092 0.2483; 0.2310 0.0129 0.7523; 0.2624 0.2402 0.9944; 0.2346 0.5089 0.2485; 0.2360 0.5077 0.7496; 0.2668 0.7449 0.9981; 0.5168 0.0109 0.9980; 0.5170 0.0109 0.4995; 0.4856 0.7437 0.7488; 0.7346 0.0113 0.2464; 0.7330 0.5045 0.2520; 0.7372 0.5092 0.7529; 0.7654 0.7443 0.5015", "O": "0.1264 0.1325 0.1144; 0.1195 0.1470 0.3692; 0.1318 0.1459 0.6169; 0.1282 0.1647 0.8626; 0.0657 0.4113 0.1770; 0.1835 0.4099 0.4307; 0.0669 0.4126 0.6799; 0.1861 0.4201 0.9350; 0.1309 0.6505 0.1262; 0.1161 0.6429 0.3763; 0.1360 0.6453 0.6220; 0.1138 0.6530 0.8732; 0.0643 0.9098 0.1972; 0.1866 0.9122 0.4331; 0.0662 0.9136 0.6783; 0.1936 0.9122 0.9301; 0.3837 0.1059 0.1230; 0.3681 0.1069 0.3737; 0.3844 0.1091 0.6235; 0.3709 0.1059 0.8731; 0.3124 0.3359 0.1829; 0.4342 0.3417 0.4291; 0.3177 0.3414 0.6773; 0.4321 0.3419 0.9263; 0.3835 0.6041 0.1255; 0.3663 0.6070 0.3753; 0.3855 0.6069 0.6235; 0.3669 0.6076 0.8741; 0.3180 0.8391 0.1825; 0.4358 0.8409 0.4296; 0.3180 0.8416 0.6791; 0.4415 0.8388 0.9321; 0.6322 0.1471 0.1231; 0.6177 0.1465 0.3728; 0.6350 0.1489 0.6237; 0.6146 0.1461 0.8737; 0.5637 0.4095 0.1785; 0.6824 0.4093 0.4304; 0.5680 0.4128 0.6823; 0.6835 0.4143 0.9319; 0.6290 0.6430 0.1285; 0.6147 0.6449 0.3772; 0.6368 0.6444 0.6279; 0.6144 0.6451 0.8791; 0.5700 0.9064 0.1777; 0.6858 0.9124 0.4299; 0.5692 0.9131 0.6808; 0.6981 0.9135 0.9305; 0.8807 0.1069 0.1210; 0.8694 0.1047 0.3720; 0.8847 0.1060 0.6194; 0.8558 0.1270 0.8619; 0.8159 0.3395 0.1781; 0.9331 0.3406 0.4255; 0.8176 0.3455 0.6717; 0.9284 0.3556 0.9214; 0.8795 0.6060 0.1259; 0.8656 0.6054 0.3767; 0.8866 0.6048 0.6249; 0.8678 0.6414 0.8787; 0.8200 0.8403 0.1783; 0.9360 0.8376 0.4352; 0.8208 0.8434 0.6840"}}, "notes_on_the_results": {"doubts": ["The cell that is listed as tetragonal is so only on average. It has distorted with the cell's own period, and only 52% of the Hf and Zr that could have eight bonds keep them. An undistorted tetragonal phase would lie higher.", "In LDA, the Pbcn phase relaxed to a structure nearer to the polar phase. It ended 0.09 Å rms from the pure polar phase, with 0 atoms over 0.7 Å from its sites, and 5% of the way to another variant of it."]}, "run_times": ["one phase's search with PET-MAD, and its r²SCAN+rVV10 relaxations in our DFT code, 5 runs (96 atoms): 164 to 242 s each on 4 vCPUs (AMD EPYC).", "one phase's search with PET-MAD, and its r²SCAN+rVV10 relaxations in our DFT code, 5 runs (96 atoms): 207 to 295 s each on 8 vCPUs (AMD EPYC).", "r²SCAN+rVV10 single points in our DFT code with a vacancy on each distinct site, and relaxations with steps from PET-MAD, 5 runs (95 atoms): 1,352 to 2,742 s each on 8 vCPUs (AMD EPYC).", "tighter r²SCAN+rVV10 relaxations of the phases in our DFT code, 5 runs (95 atoms): 63 to 954 s each on 8 vCPUs (AMD EPYC, Intel Xeon).", "r²SCAN+rVV10 single points in our DFT code, with a search for lower electronic states and Bader charges (95 atoms): 1,405 s on 8 vCPUs (AMD EPYC).", "the phases, bands and saddle relaxed again in r²SCAN, in our DFT code, with steps from PET-MAD (95 atoms): 1,779 s on 8 vCPUs (AMD EPYC).", "tighter r²SCAN relaxations of the phases in our DFT code (95 atoms): 239 s on 8 vCPUs (AMD EPYC).", "r²SCAN single points in our DFT code, with a search for lower electronic states (95 atoms): 660 s on 8 vCPUs (AMD EPYC).", "the phases, bands and saddle relaxed again in PBEsol, in our DFT code, with steps from PET-MAD (95 atoms): 1,738 s on 8 vCPUs (AMD EPYC).", "tighter PBEsol relaxations of the phases in our DFT code (95 atoms): 197 s on 8 vCPUs (AMD EPYC).", "PBEsol single points in our DFT code, with a search for lower electronic states (95 atoms): 168 s on 8 vCPUs (AMD EPYC).", "the phases, bands and saddle relaxed again in LDA, in our DFT code, with steps from PET-MAD (95 atoms): 2,501 s on 8 vCPUs (AMD EPYC).", "tighter LDA relaxations of the phases in our DFT code (95 atoms): 139 s on 8 vCPUs (AMD EPYC).", "LDA single points in our DFT code, with a search for lower electronic states (95 atoms): 124 s on 8 vCPUs (AMD EPYC).", "HSE06 single points in our DFT code, with a search for lower electronic states, 2 runs (95 atoms): 73 to 84 s each on one H100.", "r²SCAN+rVV10 single points in our DFT code, with a search for lower electronic states (95 atoms): 91 s on 16 vCPUs (AMD EPYC)."]}